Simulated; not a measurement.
{"formula": "BaTeO3", "space_group": "P2_1", "property": "Bader charges", "method": {"name": "r²SCAN, with Bader's analysis of the density", "program": "our DFT code", "known_error": "In our tests on over 100 crystals, our DFT code's and VASP's mean charges of an element differed by 0.01 e in the median, and by about 0.3 e at most, in perchlorates, where our DFT code's match a calculation with all the electrons."}, "notes": ["Sites are numbered by element in the order of the structure's list, and are given only where an element's atoms differ by 0.05 e or more.", "A Bader charge is not an oxidation state: in a salt it's usually smaller, and in an alloy it also counts how the atoms share the space.", "Our own script averages the atoms' charges, and gives any maximum of the density on a bond between two like atoms of a non-metal or metalloid to those atoms.", "The values leave out spin–orbit coupling.", "The remaining notes are on the crystal's structure and ground state.", "The gap in r²SCAN is typically 20 to 30% too narrow, by our tests."], "values": {"mean_charges_e": {"Ba": 1.66, "Te": 2.23, "O": -1.3}, "charges_of_unlike_sites_e": {"Te1": 2.25, "Te2": 2.2, "Te3": 2.25}, "mean_basin_volumes_Å3": {"Ba": 25.4, "Te": 25.9, "O": 18.5}}, "structure": {"cell": {"a": 9.607, "b": 6.196, "c": 12.447, "beta": 108.26}, "sites": [["Ba", "2a", 0.0057, 0.0025, 0.3658], ["Ba", "2a", 0.0181, 0.5337, 0.1185], ["Ba", "2a", 0.3044, 0.5, 0.4511], ["Te", "2a", 0.219, 0.0044, 0.6649], ["Te", "2a", 0.2793, 0.5933, 0.957], ["Te", "2a", 0.3268, 0.0354, 0.2577], ["O", "2a", 0.0355, 0.057, 0.6819], ["O", "2a", 0.1563, 0.3624, 0.9583], ["O", "2a", 0.1706, 0.7772, 0.5611], ["O", "2a", 0.1821, 0.2382, 0.2559], ["O", "2a", 0.1906, 0.7906, 0.0279], ["O", "2a", 0.1945, 0.2275, 0.5573], ["O", "2a", 0.1995, 0.6849, 0.8078], ["O", "2a", 0.228, 0.7968, 0.2902], ["O", "2a", 0.447, 0.1061, 0.4032]], "relaxed_in": "r²SCAN", "starting_structure": "a calculated one from the Alexandria database"}, "ground_state": {"method": "r²SCAN", "program": "our DFT code", "energy_above_hull_meV_per_atom": 21, "magnetic_order": "none"}, "notes_on_the_results": {"notes": ["The basins leave out 9% of the cell, where the density is under 0.001 electrons per bohr³.", "The remaining notes are on the crystal's structure and ground state.", "The crystal lies 21 meV per atom above another structure of this formula, a measured one (COD 1524714) in space group P2_1/m."]}, "run_times": {"this_property": ["Our DFT code, r²SCAN single point with Bader charges (30 atoms, 60 k-points): 29 s on 16 vCPUs (AMD EPYC)."]}}